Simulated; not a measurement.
{"formula": "CsNa2GaF6", "space_group": "R3", "property": "electric field gradients and quadrupole couplings", "method": {"name": "r²SCAN", "program": "dft", "known_error": "In our tests on 74 crystals, 83 quadrupole couplings of various elements lay typically 10% from the measured ones, and within 25% four times in five, though small ones can be far off."}, "notes": ["The gradients are for atoms at rest. Vzz is the tensor's principal value of largest size. A coupling is the size of eQVzz/h, for the isotope's tabulated quadrupole moment Q (Stone, IAEA, INDC(NDS)-0833, 2021). A site's number counts its element's sites in the structure's order.", "The remaining notes are on the crystal's structure and ground state.", "The gap of a halide in r²SCAN is typically 25 to 35% too narrow, by our tests."], "values": {"sites": {"Cs": {"Vzz_1e21_V_per_m2": 12.7, "asymmetry": 0.0, "isotope": "133Cs", "quadrupole_coupling_size_MHz": 1.05, "highest_NQR_line_MHz": 0.225}, "Na1": {"Vzz_1e21_V_per_m2": 1.02, "asymmetry": 0.0, "isotope": "23Na", "quadrupole_coupling_size_MHz": 2.57, "highest_NQR_line_MHz": 1.29}, "Na2": {"Vzz_1e21_V_per_m2": -0.51, "asymmetry": 0.0, "isotope": "23Na", "quadrupole_coupling_size_MHz": 1.27, "highest_NQR_line_MHz": 0.635}, "Ga": {"Vzz_1e21_V_per_m2": -0.177, "asymmetry": 0.0, "Vzz_axis": "along c", "isotope": "69Ga", "quadrupole_coupling_size_MHz": 0.732, "highest_NQR_line_MHz": 0.366}, "F1": {"Vzz_1e21_V_per_m2": 9.03, "asymmetry": 0.23}, "F2": {"Vzz_1e21_V_per_m2": 7.34, "asymmetry": 0.27}}}, "structure": {"cell": {"a": 5.835, "c": 15.842}, "sites": [["Cs", "3a", 0, 0, 0], ["Na", "3a", 0, 0, 0.2147], ["Na", "3a", 0, 0, 0.7359], ["Ga", "3a", 0, 0, 0.5386], ["F", "9b", 0.0473, 0.2969, 0.4757], ["F", "9b", 0.1469, 0.7704, 0.2822]], "relaxed_in": "r²SCAN", "starting_structure": "a calculated one from the Alexandria database"}, "ground_state": {"method": "r²SCAN", "program": "dft", "energy_above_hull_meV_per_atom": 75, "magnetic_order": "none"}, "notes_on_the_results": {"notes": ["By Löwdin's projections, Ga's p orbital along the axis of Vzz holds 0.37 electrons, and the two across it 0.38 each on average. These counts move charge from anions to cations, so they compare only between sites with like neighbours, and to about 0.03 electron. In our tests an imbalance of under 0.2 electron followed the gradient poorly."]}, "run_times": {"this_property": ["r²SCAN single point with electric field gradients (10 atoms, 320 k-points): 7 s on 4 vCPUs (AMD EPYC).", "r²SCAN single point (10 atoms, 320 k-points): 9 s on 4 vCPUs (AMD EPYC).", "Together these used 64 vCPU-seconds."]}}